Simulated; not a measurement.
{"formula": "Fe3NiIr2", "space_group": "Cmmm", "property": "band gap", "method": {"name": "HSE06, without phonons or spin–orbit coupling", "program": "dft", "known_error": "In our tests HSE06 closed several narrow gaps, of up to 0.3 eV, and an optical one of 0.75 eV. A zero can also be false where the real crystal has a lower symmetry."}, "notes": ["The remaining notes are on the crystal's structure and ground state.", "r²SCAN puts the magnetic metals Cr, Fe and Co too low in energy beside many of their compounds, so one that has been made can seem unstable, most of all where that element is among its competing phases.", "r²SCAN can give a metal moments that are too large, or that the real one lacks, and can choose the wrong order."], "structure": {"cell": {"a": 3.84, "b": 11.447, "c": 3.457}, "sites": [["Fe", "2a", 0, 0, 0], ["Fe", "4i", 0, 0.3363, 0], ["Ni", "2c", 0.5, 0, 0.5], ["Ir", "4j", 0, 0.1633, 0.5]], "relaxed_in": "r²SCAN", "starting_structure": "a calculated one from the Alexandria database"}, "values": {"band_gap_eV": 0.0}, "ground_state": {"method": "r²SCAN", "program": "dft", "energy_above_hull_meV_per_atom": 48, "band_gap_eV": 0.0, "band_gap_with_spin_orbit_eV": 0.0, "magnetic_order": "antiferromagnetic"}, "run_times": {"this_property": ["HSE06 single point with band energies (12 atoms, 135 k-points, bands at 8 k-points, spin-polarised): 85 s on 16 vCPUs (AMD EPYC).", "HSE06 single point (12 atoms, 135 k-points, spin-polarised): 70 s on 16 vCPUs (AMD EPYC).", "Together these used 41 vCPU-minutes."]}}